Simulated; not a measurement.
{"formula": "VW7", "space_group": "R-3m", "property": "orbital make-up of the electronic states", "method": {"name": "r²SCAN, with Löwdin's projections of the states", "program": "our DFT code", "known_error": "In our tests on 61 crystals, our DFT code and VASP agreed within 0.05 eV on a centre and 1 point on a share nine times in ten, but another choice of orbitals often changes a share by 10 to 60% of itself, and typically moves a centre by 0.1 eV, or by 0.3 for an early metal's d and 0.7 for a metal's p."}, "notes": ["Our DFT code projects the states on free atoms' orbitals, made orthogonal by Löwdin's method, and our own script averages over energy, so counts and shares are approximate.", "A shell's centre is the mean energy of the middle 80% of its filled states, over all its element's atoms, and its marks are the means around their 10% and 90% points. Its count includes its share of the bonds, so a formally empty shell has one too.", "Energies are from the Fermi level, and states are counted down to −17 eV. A shell may have gaps between its marks, so its centre is a mean and needn't be a level. Weight in a distant band can pull a mark far out, and the centre too.", "Densities of states are of both spins, and are converged to about 5%, except beside narrow peaks and in dips. Those at the Fermi level are averaged over about 0.1 eV, so beside a steep edge they take in its tail.", "The rest of the states lies in shells that aren't named, such as most elements' outer s, or in no orbital, as between the atoms. Most metals' empty p shells aren't projected on, so their neighbours' counts and shares take in part of that weight.", "These states are calculated without spin–orbit coupling, which would split W 5d."], "values": {"filled_shells": {"V 3d": {"electrons_per_atom": 3.9, "centre_eV": -1.91, "lower_mark_eV": -4.2, "upper_mark_eV": -0.7}, "W 5d": {"electrons_per_atom": 4.9, "centre_eV": -3.01, "lower_mark_eV": -5.2, "upper_mark_eV": -1.2}}, "states_at_the_fermi_level_per_eV_per_atom": 0.38, "mean_states_per_eV_per_atom_in_ranges_from_the_fermi_level": {"−1.5 to 0 eV": 0.7, "−0.3 to 0 eV": 0.35, "0 to 0.3 eV": 0.36, "0 to 1.5 eV": 0.61}, "shares_at_the_fermi_level_percent": {"W 5d": 63, "V 3d": 18, "the rest": 19}, "states_at_the_fermi_level_per_eV_per_atom_of_its_element": {"V 3d": 0.54, "W 5d": 0.27}}, "structure": {"cell": {"a": 8.894, "c": 10.915}, "sites": [["V", "6c", 0, 0, 0.1244], ["W", "6c", 0, 0, 0.3741], ["W", "18h", 0.1657, 0.8343, 0.2079], ["W", "18h", 0.1657, 0.8343, 0.9579]], "relaxed_in": "r²SCAN", "starting_structure": "a calculated one from the Alexandria database"}, "ground_state": {"method": "r²SCAN", "program": "our DFT code", "energy_above_hull_meV_per_atom": 0, "magnetic_order": "none"}, "notes_on_the_results": {"notes": ["Within 1.5 eV of the Fermi level the density of states, per eV and atom and averaged over about 0.1 eV, is highest (1.27) at the lower end of that range. Within 1.5 eV of the Fermi level it is lowest (0.32) at −0.25 eV."]}, "run_times": {"this_property": ["Our DFT code, r²SCAN single point with density of states (16 atoms, 6×6×6 k-mesh, 11×11×11 k-mesh for the density of states): 52 s on 16 vCPUs (Intel Xeon)."]}}